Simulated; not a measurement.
{"formula": "Sr2In2O5", "space_group": "Ima2", "property": "point defect", "of": {"defect": "interstitial H"}, "method": {"name": "DD-RSH-CAM supercell at one k-point, with the atoms held where r²SCAN left them after a search in PBEsol, and corrected for its size", "program": "VASP 6.6.1, with our DFT code for the band gap and the permittivities, and pydefect 0.10.1 for the correction", "known_error": "Hydrogen's levels were 0.13 eV from measured ones on average in eight semiconductors."}, "notes": ["Charges from +1 to −1 were calculated, in a supercell of 90 atoms whose images lie 12.2 Å apart. There, at one mean-value k-point, away from Γ, VASP relaxed twelve defect structures with PBEsol, and then, with r²SCAN, the best at each charge that the defect held. A relaxation stops, often at its first step in the second functional, once it is predicted to gain under 4 meV more in the first or 8 meV in the second, and that gain is counted. One that runs out of steps may have up to 50 meV left. The size correction (after Kumagai and Oba) uses a static permittivity of 11.4 to 15.8 by axis.", "Only its likeliest places were calculated, so a lower one may have been missed. Only the nearest neighbours are listed, so longer bonds may be left out.", "In our tests on nine oxides of Zn, Cd or main-group metals, DD-RSH-CAM's gap was always wider than the measured one, by 0.7 eV on average. So this gap may be too wide, and levels may lie nearer one edge or both than is given.", "The remaining notes are on the crystal's structure and ground state.", "The gap of an oxide of Zn, Cd, In or tetravalent Sn in r²SCAN is often half the real one."], "structure": {"cell": {"a": 15.862, "b": 6.066, "c": 5.837}, "sites": [["Sr", "8c", 0.107, 0.025, 0], ["In", "4a", 0, 0, 0.4866], ["In", "4b", 0.25, 0.5634, 0.028], ["O", "4b", 0.25, 0.6178, 0.3858], ["O", "8c", 0.0161, 0.7442, 0.2403], ["O", "8c", 0.1385, 0.0782, 0.4436]], "relaxed_in": "r²SCAN", "starting_structure": "a measured one from the Crystallography Open Database"}, "values": {"host_band_gap_eV": 3.56, "stable_charges": [1, -1], "transition_levels": [{"charges": "+1/-1", "above_valence_band_eV": 3.29, "below_conduction_band_eV": 0.27}]}, "ground_state": {"method": "r²SCAN", "program": "our DFT code", "energy_above_hull_meV_per_atom": 46, "magnetic_order": "none"}, "notes_on_the_results": {"notes": ["VASP then ran DD-RSH-CAM on three of the defect's structures and on the perfect cell, with the atoms held. Those are the states that were stable in r²SCAN or might become so, and the hybrid hasn't tested any other charge. The valence-band top is the perfect cell's highest level, moved by r²SCAN's step from its k-point to the true top, and the gap of 3.6 eV is DD-RSH-CAM's by our DFT code. DD-RSH-CAM's share of exact exchange falls from 100% at short range to 26% at long range, which is the inverse of the crystal's electronic permittivity, and is half way between at 0.4 Å.", "As the Fermi level rises through the gap, the defect's charge goes from +1 to −1. (+1/−1) lies 3.29 eV above the valence-band top and 0.27 eV below the conduction-band bottom. It takes more than one electron at once (negative U), and there the charge 0 lies 0.25 eV higher by a hydrogen-like estimate.", "Counting from the valence-band top, the study from r²SCAN's energies, in HSE06's gap of 2.3 eV, has (+1/−1) at 2.17 eV. That puts (+1/−1) 0.13 eV below HSE06's conduction-band bottom.", "At a charge of +1, it has 1 O at 1.00 Å. At a charge of −1, it has 2 In at 2.13 to 2.27 Å and 2 Sr at 2.68 Å."]}, "run_times": {"this_property": ["Our DFT code, r²SCAN DFPT permittivity and Born charges with their ground state (18 atoms, 120 k-points, further k-points of its own for the field's response): 5.2 min on 4 vCPUs (Intel Xeon 6975P-C).", "Our DFT code, RPA@r²SCAN dielectric matrix at one q-point with its ground state (18 atoms, 4 k-points, 1,172 empty bands, 150 eV screening cutoff): 31 s on 16 vCPUs (AMD EPYC).", "Our DFT code, DD-RSH-CAM single point (18 atoms, 64 k-points): 4.8 min on 16 vCPUs (Intel Xeon).", "Our DFT code, r²SCAN single point (18 atoms, 32 k-points): 14 s on 4 vCPUs (Intel Xeon 6975P-C).", "Our DFT code, HSE06 single point (18 atoms, 64 k-points): 2.0 min on 16 vCPUs (AMD EPYC).", "Our DFT code, r²SCAN single point with band energies (18 atoms, 64 k-points, bands at 4 k-points): 25 s on 4 vCPUs (Intel Xeon).", "Our DFT code, r²SCAN DFPT Γ-point phonons, permittivity and Born charges with their ground state (18 atoms, 120 k-points, further k-points of its own for the field's response): 1.8 min on 16 vCPUs (AMD EPYC).", "pydefect, finite-size charge corrections, 14 runs: 2 to 3 s each on 4 vCPUs, summing to 31 s.", "Its runs, timed or not, include those on the perfect crystal, and the semilocal search for the defect's structures."]}}